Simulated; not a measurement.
{"step": "cyclo[CH(SiH3)CHCHCHCH]* → (Cp)* + SiH3*", "abbreviations": {"Cp": "cyclopentadienyl, C5H5"}, "face": "C54-TiSi₂(131)", "about": "Part of a network of reactions for the thermal atomic layer deposition of TiSi2 on itself. The slab was cut from the crystal at rev-vdW-DF2's lattice (a = 4.805, b = 8.267, c = 8.541 Å), and is 7.5 Å thick, with its lowest 50% of atoms held and Si and Ti outermost. In rev-vdW-DF2 its surface energy is 10% above that of the lowest face that was tried, (111), at chemical potentials midway between those of the film's equilibria with its two neighbouring solids. In rev-vdW-DF2's tests of this slab with Cl, CO and an adatom, a finer k-mesh than the energies' moved an energy of adsorption by up to 0.01 eV (0.8%), a wider cell (where the site was the same) by 0.008 eV (0.5%), and more held layers by 0.01 eV (0.7%), where the percentages are of those energies' mean size. By rev-vdW-DF2's static energies this ending would take up more Si even at the film's Si-poor limit, so a lone fragment here binds to a face that would probably be partly covered. The film is taken to be this form of the crystal, though it may grow in another, or be amorphous.", "method": "Plane-wave PAW DFT in our DFT code. rev-vdW-DF2 made the structures and vibrations, from starts that learned potentials proposed, and r²SCAN+rVV10, optB88-vdW and RPBE are single points on those structures. optB88-vdW is close kin to rev-vdW-DF2, so their agreement shows little, and RPBE has no dispersion, so it binds large fragments too weakly. A star marks what is adsorbed. Each fragment is alone in its cell on a clean face, where a film that grows is crowded and rough. Energies are electronic, with no zero-point energy unless they say so. The slab is Ti24Si48, with its lowest 36 atoms held, in a cell of 1.11 nm² by 25 Å, with a dipole correction. Its k-mesh is 2×2 shifted for structures and 3×3 shifted for energies, which are extrapolated from a Gaussian smearing of 0.2 eV. Each energy had a search for lower electronic states. rev-vdW-DF2's also tested for a magnet, and the other methods have spin only where it found one. Wavenumbers are with the slab held still, so by the reduced mass the stretch of a bond to one of its atoms is too low, by up to about half where that atom is much the lighter. Reactants and products are each at their lowest found, and apart, from runs that aren't among those timed here. For a metal complex that any cycle doses, a whole silane, H2, O2, O3 and N2O, that is only among the forms in which it lands from the gas. Free molecules and solids were relaxed in rev-vdW-DF2 too, in cells and meshes of their own, and each method has one cutoff for them and the slab. Atoms count as bonded within 1.22 times the sum of their covalent radii plus 0.1 Å, and hollows of different stacking aren't told apart.", "search": "The learned potential PET-MAD began 18 scans and 40 guesses with the bonds half made, and refined the lowest, which it also tried at 24 other places. Another learned potential climbed from 32 copies of the lowest tops. DFT tried 4 of the lowest paths, and a lower one may exist. Moves between sites and conformers are taken to be faster than the step. One calculator jumped between all these structures, which is the likely cause of any warning on its trajectory's energy.", "known_errors": ["Against 15 barriers of small molecules on Ru, Rh, Ir and NiAl, derived from measurements (three are those of functionals that match molecular beams, one of them RPBE), the mean absolute error was 0.41 eV (46% of the mean size) in rev-vdW-DF2, 0.50 (55%) in r²SCAN+rVV10, 0.35 (39%) in optB88-vdW and 0.16 (18%) in RPBE. On average rev-vdW-DF2 put the 7 from the gas 0.56 eV (77%) too low, the 5 splittings on the surface 0.29 eV (31%) too low and the 3 recombinations 0.28 eV (22%) too high. In rev-vdW-DF2, 29 differences between them of over 0.2 eV (0.87 on average) were 58% off, and 86% had the right sign. So rev-vdW-DF2 missed our pass mark (0.2 eV and 25%, with differences under 50% off and 85% right in sign). RPBE met it. Trends between faces are barely tested. No measured case had a halogen, a precursor or a large ligand, or was on Mo or a silicide.", "A random 162 steps were searched again on PET-MAD alone, about three times as hard and from another seed. In rev-vdW-DF2 its top was over 0.1 eV lower (about 14% of a typical barrier) in 24, and that much higher in 11. Only 10 of the lower ones were converged saddles that lead to the products, and those were at most 0.5 eV lower.", "As a test of the program alone, VASP made r²SCAN+rVV10 single points on the same structures for 1099 steps of smaller fragments without spin. Its barriers differed from our DFT code's by a mean 0.004 eV (0.6% of their mean size), and by at most 0.03."], "outcome": "The top is a saddle that was converged on DFT's forces, with a negative curvature along its mode. DFT relaxations from its two sides gave the structures before and after it. Those could stop at 0.05 eV/Å, so either may be a shelf and no true minimum.", "top_above_the_reactants_eV": {"rev-vdW-DF2": 0.62, "r²SCAN+rVV10": 0.64, "optB88-vdW": 0.64, "RPBE": 0.58, "range": "0.06 eV, 10% of their mean size (0.02 eV without RPBE)"}, "top_above_the_free_molecule_eV": {"rev-vdW-DF2": -1.75, "r²SCAN+rVV10": -1.84, "optB88-vdW": -1.55, "RPBE": -0.08, "range": "1.76 eV, 135% of their mean size (0.29 eV without RPBE)", "signs": "agree"}, "reaction_energy_eV": {"rev-vdW-DF2": -1.24, "r²SCAN+rVV10": -1.32, "optB88-vdW": -1.29, "RPBE": -1.52, "range": "0.28 eV, 21% of their mean size (0.08 eV without RPBE)", "signs": "agree"}, "rates": {"about": "By transition-state theory, at kT/h over the highest in free energy of the top and the two sides, with no tunnelling, diffusion or count of equivalent paths. Where two fragments meet, a constant is per site, and is to be multiplied by both coverages. The adsorbate's atoms vibrate harmonically on a rigid slab, with imaginary modes and those under 50 cm⁻¹ raised to that, which understates the entropy of what is loosely bound.", "°C": [200, 300, 400], "forward": {"rev-vdW-DF2_zero_point_change_to_the_top_eV": -0.07, "rev-vdW-DF2_prefactor_over_the_top_at_300_°C_per_s": "1.7e+13", "log10_rate_constant_per_s": {"rev-vdW-DF2": [7.3, 8.4, 9.2], "r²SCAN+rVV10": [7.1, 8.2, 9.0], "optB88-vdW": [7.1, 8.2, 9.0], "RPBE": [7.7, 8.7, 9.4], "range": [0.6, 0.5, 0.4], "range_without_RPBE": [0.2, 0.2, 0.2]}}, "backward": {"rev-vdW-DF2_zero_point_change_to_the_top_eV": -0.11, "rev-vdW-DF2_prefactor_over_the_top_at_300_°C_per_s": "3.0e+12", "log10_rate_constant_per_s": {"rev-vdW-DF2": [-6.3, -3.0, -0.6], "r²SCAN+rVV10": [-7.3, -3.8, -1.3], "optB88-vdW": [-7.0, -3.5, -1.1], "RPBE": [-8.8, -5.0, -2.4], "range": [2.5, 2.0, 1.8], "range_without_RPBE": [1.0, 0.8, 0.7]}}, "from_the_gas": {"about": "Of an ideal gas that is trapped at every collision, and then either leaves or takes this step, on 15 sites a nm².", "collisions_per_site_and_s_at_10_Pa": [8200.0, 7500.0, 6900.0], "log10_chance_per_collision": {"rev-vdW-DF2": [0.0, 0.0, 0.0], "r²SCAN+rVV10": [0.0, 0.0, 0.0], "optB88-vdW": [0.0, 0.0, 0.0], "RPBE": [-4.5, -4.8, -4.9], "range": [4.5, 4.8, 4.9], "range_without_RPBE": [0.0, 0.0, 0.0]}}}, "in_rev-vdW-DF2": {"apart": {"cyclo[CH(SiH3)CHCHCHCH]*": "Si to 2 Ti; H to 1 Ti (×2); C to 1 Ti (×2); C to 2 Ti; C to 1 Si", "(Cp)*": "C to 1 Ti (×5)", "SiH3*": "Si to 3 Si and 2 Ti; H to 1 Ti (×2)"}, "along_the_path": {"before": {"eV_against_the_top_on_the_structures_mesh": -0.61, "parting_Si1–C5_Å": 1.94, "bonded": "Si to 2 Ti; H to 1 Ti (×2); C to 1 Ti (×2); C to 2 Ti; C to 1 Si"}, "top": {"eV_against_the_top_on_the_structures_mesh": 0.0, "parting_Si1–C5_Å": 2.54, "bonded": "Si to 1 Si and 2 Ti; H to 1 Ti (×2); C to 1 Ti; C to 1 Si and 2 Ti; C to 1 Si"}, "after": {"eV_against_the_top_on_the_structures_mesh": -0.36, "parting_Si1–C5_Å": 3.51, "bonded": "Si to 1 Si and 2 Ti; H to 1 Ti (×3); C to 1 Ti; C to 2 Ti; C to 1 Si"}}, "at_the_top": {"bonds_to_the_slab_Å": {"Si1–Ti(s)": [2.52, 2.64], "Si1–Si(s)": [2.6], "H2–Ti(s)": [1.83], "H4–Ti(s)": [1.92], "C9–Ti(s)": [2.25], "C11–Si(s)": [2.33], "C11–Ti(s)": [2.49, 2.52], "C13–Si(s)": [1.99]}, "own_bonds_Å": {"Si1–H2": 1.7, "Si1–H3": 1.49, "Si1–H4": 1.64, "C5–C7": 1.41, "C7–C9": 1.42, "C9–C11": 1.45, "C5–C13": 1.48, "C11–C13": 1.51}, "bader_charge_e": -1.45, "bader_charges_e": {"Si1": 1.41, "C5": -0.16, "C7": -0.04, "C9": -0.23, "C11": -0.35, "C13": -0.49}, "work_function_eV": {"clean": 4.38, "with_it": 4.03}, "d_band_centre_of_the_bonded_atoms_when_clean_eV": 1.09, "largest_move_of_a_slab_atom_Å": 0.21, "wavenumbers_cm-1": "282i 103 112 142 188 228 250 276 302 413 544 549 568 599 641 686 714 756 800 818 860 869 886 960 1005 1024 1037 1045 1184 1217 1273 1278 1355 1379 1392 1426 2126 2751 3018 3036 3078 3114", "structure_Å": "Si1 0.00 0.00 1.62; H2 0.48 -1.54 1.09; H3 0.79 0.01 2.89; H4 -0.66 1.48 1.83; C5 -1.84 -1.41 2.65; H6 -1.13 -1.23 3.46; C7 -3.16 -0.93 2.72; H8 -3.47 -0.01 3.23; C9 -4.07 -1.85 2.13; H10 -5.16 -1.81 2.24; C11 -3.32 -2.95 1.57; H12 -3.71 -4.00 1.61; C13 -1.87 -2.68 1.88; H14 -1.23 -3.51 2.18; Ti(s) 0.31 -1.02 -0.66; Ti(s) -0.73 1.93 -0.03; Si(s) 1.86 0.86 0.01; Ti(s) -4.35 -1.36 -0.05; Ti(s) -3.45 -4.26 -0.58; Si(s) -1.79 -2.35 -0.07"}}, "run_times": ["a search for a fragment's poses with the learned potential PET-MAD (86 atoms): 1,099 s on 16 vCPUs (Intel Xeon).", "a search for a step's saddles with the learned potential PET-MAD (86 atoms): 944 s on 16 vCPUs (AMD EPYC).", "rev-vdW-DF2 search for a saddle and its ends in our DFT code, with the learned potential PET-MAD choosing the steps, 2 runs (86 atoms): 558 to 1,339 s each on 16 vCPUs (Intel Xeon).", "rev-vdW-DF2 relaxation of a slab in our DFT code (72 atoms): 31 s on 16 vCPUs (AMD EPYC).", "rev-vdW-DF2 single point on a slab in our DFT code, with a search for lower electronic states, 3 runs (72 to 86 atoms): 14 to 344 s each on 16 vCPUs (AMD EPYC).", "r²SCAN+rVV10 single point on a slab in our DFT code, with a search for lower electronic states, 2 runs (72 to 86 atoms): 104 to 115 s each on 16 vCPUs (AMD EPYC).", "optB88-vdW single point on a slab in our DFT code, with a search for lower electronic states, 2 runs (72 to 86 atoms): 31 to 81 s each on 16 vCPUs (AMD EPYC, Intel Xeon).", "RPBE single point on a slab in our DFT code, with a search for lower electronic states, 2 runs (72 to 86 atoms): 40 to 55 s each on 16 vCPUs (Intel Xeon).", "searches for saddles and their ends with a learned potential, and not DFT (86 atoms): 27 s on one shared H100.", "rev-vdW-DF2 force constants of an adsorbate by finite differences in our DFT code, 3 runs (86 atoms): 396 to 649 s each on 16 vCPUs (AMD EPYC, Intel Xeon)."]}